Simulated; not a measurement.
{"formula": "Y2MgF8", "space_group": "C2/m", "property": "Seebeck coefficient against doping and temperature", "of": {"carriers": "holes"}, "method": {"name": "Boltzmann equation at a constant relaxation time, on HSE06's bands with spin–orbit coupling, as our own script fitted them to its levels and r²SCAN's", "program": "The DFT code and BoltzTraP2 26.3.1", "known_error": "In our only tests with gaps over 1 eV in r²SCAN, on three oxides and TiCoSb, whose gaps reach 2.2 eV, it fell short of all 14 measured coefficients, typically by a third."}, "notes": ["BoltzTraP2 interpolated the bands from 227 k-points that symmetry leaves distinct, and misses further points near the edges by about 1 meV.", "Each mass is that of one parabolic band with as many holes and the same conductivity or Seebeck coefficient.", "While one sign of carrier conducts, the coefficient depends on how the relaxation time changes with energy, and not on its length. The second set of values has scattering in proportion to the density of states, which in doped crystals missed measurements by more, nearly always falling short, and sometimes had the wrong sign.", "Doping only moves the Fermi level in the static crystal's bands, which is crude at 10²¹ per cm³. Phonon drag and polarons are left out, and whether the crystal can be so doped or so heated isn't calculated.", "The remaining notes are on the crystal's structure and ground state.", "The gap of a halide in r²SCAN is typically 25 to 35% too narrow, by our tests."], "caution": "Some of these results are doubtful; see the notes after them.", "structure": {"cell": {"a": 9.401, "b": 7.015, "c": 4.549, "beta": 108.85}, "sites": [["Y", "4i", 0.3238, 0, 0.6205], ["Mg", "2a", 0, 0, 0], ["F", "4i", 0.1328, 0, 0.7631], ["F", "4i", 0.4191, 0, 0.2003], ["F", "8j", 0.1432, 0.1909, 0.2663]], "relaxed_in": "r²SCAN", "starting_structure": "a calculated one from the Alexandria database"}, "values": {"net_doping_per_cm3": [1e+18, 1e+19, 1e+20, 1e+21], "seebeck_coefficient_microvolt_per_K": {"300 K": [809, 610, 412, 211], "600 K": [844, 646, 447, 247], "900 K": [871, 672, 474, 274]}, "seebeck_coefficient_with_scattering_by_density_of_states_microvolt_per_K": {"300 K": [821, 623, 424, 223], "600 K": [842, 644, 445, 243], "900 K": [862, 664, 465, 264]}, "seebeck_coefficient_by_axis_microvolt_per_K": {"best conducting": {"300 K": [806, 607, 408, 207], "600 K": [839, 641, 442, 241], "900 K": [865, 667, 468, 269]}, "second": {"300 K": [826, 628, 429, 230], "600 K": [865, 667, 468, 268], "900 K": [888, 689, 491, 291]}, "third": {"300 K": [842, 644, 446, 253], "600 K": [884, 686, 487, 286], "900 K": [909, 710, 512, 312]}}, "conductivity_over_relaxation_time_1e18_per_ohm_m_s": {"300 K": [0.0034, 0.034, 0.34, 3.3], "600 K": [0.0029, 0.029, 0.29, 2.9], "900 K": [0.0024, 0.024, 0.24, 2.3]}, "conductivity_over_relaxation_time_by_axis_1e18_per_ohm_m_s": {"best conducting": {"300 K": [0.009, 0.09, 0.9, 8.8], "600 K": [0.0075, 0.075, 0.74, 7.2], "900 K": [0.006, 0.06, 0.6, 5.8]}, "second": {"300 K": [0.00079, 0.0079, 0.079, 0.8], "600 K": [0.0008, 0.008, 0.08, 0.8], "900 K": [0.00073, 0.0073, 0.072, 0.72]}, "third": {"300 K": [0.00043, 0.0043, 0.043, 0.44], "600 K": [0.00051, 0.0051, 0.051, 0.52], "900 K": [0.00051, 0.0051, 0.051, 0.51]}}, "fermi_level_below_the_valence_band_top_eV": {"300 K": [-0.2, -0.14, -0.08, -0.01], "600 K": [-0.42, -0.3, -0.19, -0.06], "900 K": [-0.67, -0.49, -0.31, -0.12]}, "conductivity_mass_in_electron_masses": {"300 K": [8.3, 8.3, 8.3, 8.4], "600 K": [9.6, 9.6, 9.7, 9.9], "900 K": [12, 12, 12, 12]}, "seebeck_mass_in_electron_masses": {"300 K": [11, 11, 11, 11], "600 K": [7.6, 7.6, 7.5, 7.1], "900 K": [6.2, 6.2, 6.2, 5.9]}, "highest_power_factor_over_relaxation_time_1e10_W_per_m_K2_s": {"300 K": 15, "600 K": 17, "900 K": 18}, "doping_at_that_power_factor_per_cm3": {"300 K": 1e+21, "600 K": 1e+21, "900 K": 1e+21}, "seebeck_coefficient_at_that_power_factor_microvolt_per_K": {"300 K": 211, "600 K": 247, "900 K": 274}, "gap_of_these_bands_eV": 9.57}, "ground_state": {"method": "r²SCAN", "program": "dft", "energy_above_hull_meV_per_atom": 41, "magnetic_order": "none"}, "notes_on_the_results": {"notes": ["The holes are so heavy that they may hop rather than move in bands, which the calculation assumes.", "The bands are r²SCAN's, corrected by a fit to HSE06's own levels at 48 k-points. Near the edges the fit misses a point that is left out of it by about 6 meV, on average.", "The bands have a gap of 9.57 eV, against a gap of 8.19 eV in r²SCAN with spin–orbit coupling.", "Within 0.3 eV of their top, the valence bands have maxima at the zone-boundary point k = (0.5, 0.5, 0) (one valley), at the zone-boundary point k = (0, 0, 0.5) (one valley, 0.04 eV lower), at a point near k = (0.49, 0.01, −0.32) (2 valleys, 0.20 eV lower), at a point near k = (0.18, 0.35, 0.38) (2 valleys, 0.20 eV lower) and further off at other points. Here k is in the reciprocal axes of the conventional cell. Valleys with a barrier of under 15 meV between them count as one.", "The values without an axis are for grains of all orientations side by side. In so low a symmetry the axes are the conductivity's principal ones, which are found anew at each doping and temperature. It can conduct under 5% as well along the third as it does at best, so the coefficient there is of little use.", "The highest power factor is sought among the dopings of 10¹⁷ to 10²¹ per cm³ that give the coefficient the carriers' own sign, and leave the Fermi level within 0.5 eV of the gap. At 300, 600 and 900 K it is still rising at one of those limits.", "The remaining notes are on the crystal's structure and ground state.", "Learned potentials relaxed some other structures of this formula and put them higher, and DFT didn't calculate them, so one may still be lower."]}, "run_times": {"this_property": ["r²SCAN+SOC single point with band energies, 6 runs (11 atoms, 75 k-points): from 7 s (bands at 40 k-points) to 23 s (bands at 105 k-points) on 16 vCPUs (AMD EPYC), summing to 67 s.", "Gaussian-process model of a hybrid's correction to the bands, 3 runs: 1 to 2 s each on 4 vCPUs (AMD EPYC), summing to 5 s.", "HSE06+SOC single point with band energies, 2 runs (11 atoms, 36 k-points, light settings): 46 s (bands at 15 k-points) and 48 s (bands at 19 k-points) on 16 vCPUs (AMD EPYC).", "BoltzTraP2, band interpolation and Boltzmann transport (11 atoms, 13 bands, 227 irreducible k-points): 10 s on 4 vCPUs (AMD EPYC).", "BoltzTraP2, band interpolation and search for valleys (11 atoms, 13 bands, 227 irreducible k-points): 4 s on 4 vCPUs (AMD EPYC).", "Together these used 44 vCPU-minutes."]}}